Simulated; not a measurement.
{"formula": "KPd(SO4)2", "space_group": "C2/m", "property": "effective masses", "method": {"name": "r²SCAN without spin–orbit coupling or phonons, as the bare bands' conductivity masses, averaged over each edge's carriers at 300 K", "program": "The DFT code and BoltzTraP2 26.3.1", "known_error": "We have no test on magnets or on bands as narrow as its holes', whose masses depend strongly on the functional, and whose real carriers often hop as small polarons."}, "notes": ["A carrier's mass is the harmonic mean over directions.", "The distance to the next band is the least at one k-point, among the states within 0.1 eV of the edge.", "The moments are held in their order, which a real crystal may have lost at 300 K. Another order, even of nearly the same energy, can halve or double a heavy mass.", "Values are capped at 50 mₑ. A heavier mass is only rough, and the interpolation's noise can make it far too light.", "The remaining notes are on the crystal's structure and ground state.", "r²SCAN can choose the wrong magnetic order, or give one to a crystal that really has none."], "caution": "Some of these results are doubtful; see the notes after them.", "values": {"electron_mass_mₑ": 2.2, "electron_masses_by_direction_mₑ": {"along b": 0.82, "along a": 5.7, "normal to the ab plane": "over 50"}, "electron_density_of_states_mass_mₑ": 4.6, "effective_density_of_conduction_states_at_300_K_per_cm3": 2.5e+20, "distance_to_the_next_conduction_band_of_its_spin_eV": 0.47, "hole_mass_mₑ": 8.2, "hole_masses_by_direction_mₑ": {"along b": 3.8, "along a": 10, "normal to the ab plane": "over 50"}, "hole_density_of_states_mass_mₑ": 8.3, "effective_density_of_valence_states_at_300_K_per_cm3": 6e+20, "distance_to_the_next_valence_band_of_its_spin_eV": 0.27}, "structure": {"cell": {"a": 8.341, "b": 5.15, "c": 7.918, "beta": 93}, "sites": [["K", "2a", 0, 0, 0], ["Pd", "2c", 0, 0, 0.5], ["S", "4i", 0.378, 0, 0.6973], ["O", "4i", 0.2655, 0, 0.5508], ["O", "4i", 0.3118, 0, 0.8628], ["O", "8j", 0.0134, 0.2638, 0.3099]], "relaxed_in": "r²SCAN", "starting_structure": "a calculated one from the Alexandria database"}, "ground_state": {"method": "r²SCAN", "program": "dft", "energy_above_hull_meV_per_atom": 0, "magnetic_order": "antiferromagnetic"}, "notes_on_the_results": {"notes": ["Electrons: 0.82 mₑ along b, 5.73 along a and 740 normal to the ab plane, with a harmonic mean of 2.15. Their density-of-states mass, with all bands and valleys, is 4.61 mₑ. At the edge's own wavevector, the next band of its spin lies 0.56 eV higher. Among the states within 0.1 eV of the edge, that vertical distance falls to about 0.47 eV.", "Holes: 3.77 mₑ along b, 10.2 along a and 1000 normal to the ab plane, with a harmonic mean of 8.22. Their density-of-states mass, with all bands and valleys, is 8.34 mₑ. At the edge's own wavevector, the next band of its spin lies 0.34 eV lower. Among the states within 0.1 eV of the edge, that vertical distance falls to about 0.27 eV.", "The gap of these bands, 0.77 eV, is well under HSE06's, 2.11, so their edges may be other states than the real ones, or have other shapes.", "The magnetic cell is twice as large as the crystal's primitive cell. That folds the bands, so the next band can be the same one, brought from another wavevector.", "The remaining notes are on the crystal's structure and ground state.", "Without a U, the gap in r²SCAN of a compound with moments on an open d shell can be several times too narrow."]}, "run_times": {"this_property": ["r²SCAN single point with band energies, 6 runs (24 atoms, 128 k-points, spin-polarised): from 13 s (bands at 2 k-points) to 2.6 min (bands at 320 k-points) on 16 vCPUs, summing to 6.0 min.", "BoltzTraP2, band interpolation and Boltzmann transport (24 atoms, 8 bands, 480 irreducible k-points): 5 s on 4 vCPUs (AMD EPYC).", "Together these used 97 vCPU-minutes."]}}